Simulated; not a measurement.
{"formula": "TlAlSe2", "space_group": "I4/mcm", "property": "electronic permittivity and Born charges", "method": {"name": "HSE06 perturbation theory, with the ions held, on the structure from r²SCAN+rVV10", "program": "dft", "known_error": "In our tests of HSE06 on 19 crystals without moments, the electronic permittivity was typically 2% from the measured one, and at worst 35% too low."}, "notes": ["Those differ slightly, which adds to the error of any difference between the runs, and can by itself fail a check.", "The indices and the reflectance, at normal incidence, hold well below the gap and above the vibrations, and the polarisability is by Clausius and Mossotti's relation. A single permittivity is a mean over directions, and the single index and the reflectance follow from the mean electronic permittivity. The principal indices are listed lowest first, and the birefringence is their spread.", "Tensors have x along a and y in the plane of a and b, and a Born tensor is that of the atom at its site's listed position, with a row for each direction of the field.", "The structure's stability wasn't tested in HSE06.", "The values leave out spin–orbit coupling.", "The remaining notes are on the crystal's structure and ground state.", "The measured crystal that matches it was made under high pressure, and may be only metastable at normal pressure.", "Without spin–orbit coupling, a narrow gap in r²SCAN+rVV10 of a compound of Sb, Te, Hg or Tl can be too wide as well as too narrow.", "With spin–orbit coupling a gap in r²SCAN+rVV10 is usually too narrow, so it needn't be nearer the real one than the gap without."], "caution": "Some of these results are doubtful; see the notes after them.", "values": {"electronic_permittivity": 7.48, "refractive_index": 2.73, "principal_refractive_indices": [2.695, 2.695, 2.812], "birefringence": 0.117, "reflectance_below_the_gap": 0.216, "electronic_polarisability_Å3_per_formula_unit": 16.9, "electronic_permittivity_tensor": [[7.27, 0, 0], [0, 7.27, 0], [0, 0, 7.91]], "born_charges_e": [{"site": "Tl", "mean": 2.36, "tensor": [[2.53, 0, 0], [0, 2.53, 0], [0, 0, 2.01]]}, {"site": "Al", "mean": 2.41, "tensor": [[1.89, 0, 0], [0, 1.89, 0], [0, 0, 3.46]]}, {"site": "Se", "mean": -2.39, "tensor": [[-2.21, -0.09, 0], [-0.09, -2.21, 0], [0, 0, -2.74]]}]}, "structure": {"cell": {"a": 8.073, "c": 6.348}, "sites": [["Tl", "4a", 0, 0, 0.25], ["Al", "4b", 0, 0.5, 0.25], ["Se", "8h", 0.1593, 0.6593, 0]], "relaxed_in": "r²SCAN+rVV10", "starting_structure": "a calculated one from the Materials Project"}, "ground_state": {"method": "r²SCAN+rVV10", "program": "dft", "energy_above_hull_meV_per_atom": 0, "magnetic_order": "none"}, "notes_on_the_results": {"notes": ["The field's k-mesh was a little too coarse. So HSE06's response is corrected by two thirds of the change that r²SCAN shows from that mesh to a converged one, since HSE06's electronic permittivity changed by about that share in our tests. Uncorrected, the mean electronic permittivity is 7.29.", "Where the gap without exact exchange is narrow or closed, as it is here, HSE06's electronic permittivity can be far off."]}, "run_times": {"this_property": ["HSE06 single point (8 atoms, 45 k-points): 10 s on 16 vCPUs (AMD EPYC).", "HSE06 DFPT permittivity and Born charges with their ground state (8 atoms, 45 k-points): 8.2 min on 16 vCPUs (AMD EPYC).", "r²SCAN DFPT permittivity and Born charges with their ground state (8 atoms, 45 k-points): 74 s on 4 vCPUs (AMD EPYC).", "r²SCAN DFPT permittivity and Born charges with their ground state (8 atoms, 5×5×5 k-mesh, 8×8×8 k-mesh for the density and further k-points of its own for the field's response): 75 s on 16 vCPUs (AMD EPYC).", "Together these used 2.7 vCPU-hours."]}}